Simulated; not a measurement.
{"formula": "In3AlAs4", "space_group": "P-43m", "property": "a dopant's or impurity's charge states, levels and formation energy", "of": {"defect": "Gd on In's site"}, "series": ["Guests on In's site in In3AlAs4 (P-43m)", "Gd on In's site in different crystals"], "results": {"r²SCAN+rVV10": {"method": {"name": "r²SCAN+rVV10 supercell at one k-point, searched from several starting structures in PBEsol, corrected for its size, and set against HSE06's band edges, with the energies of the states that are stable or nearly so from a larger supercell of 96 atoms at four k-points, with the 4f electrons of Gd held in the core, as many as Gd³⁺ has", "program": "VASP 6.6.1 for the supercells and the alignment of the band edges, and our DFT code for the host's permittivities, gap in HSE06 and competing phases, with our own scripts for the search, the relaxations and the size correction", "known_error": "As it's run here, against 16 measured levels of s and p elements on a site (12 in Si or Ge), this method was 0.09 eV off on average, or 7% of the gap (34% at worst), where guessing mid-gap is 31% off. That passed our mark. It gave no value for 2 more. The tests of the method as it's run here weren't blind: the calculation, and our rules for which values count, were refined after results on those cases had been seen, though nothing was fitted to them. Any level at which the 4f shell of Gd gains or loses an electron is missing, and so is any charge that needs one. Formation energies were checked only for 8 interstitial 3d metals in Si, and were 0.43 eV (16%) from measured ones on average, and mostly too low.", "formation_energies": "They are VASP's, all raised by 0.02 eV, which is our DFT code's difference from it on single points at a charge of 0, each with its own elements. That is because VASP's PAW files here are lighter."}, "values": {"host_band_gap_in_HSE06_eV": 1.04, "stable_charges": [0], "transition_levels": [], "formation_energy_with_fermi_level_at_valence_band_top_eV": {"+1": 2.32, "0": 1.83}, "formation_energy_with_fermi_level_in_mid_gap_eV": 1.83, "growth_for_these_energies": {"favours_the_defect": "most", "chemical_potentials_from_elements_at_0_K_eV": {"Gd": -2.92, "In": 0.0}, "in_equilibrium_with": ["the phases into which the crystal would decompose, in its place", "solid InAs from the Materials Project", "solid GdAs from the Materials Project"]}}, "bader_charges": {"method": "Bader's partition of r²SCAN+rVV10's density in our DFT code, on VASP's structures and spins, in units of e. They are usually much smaller than formal charges.", "by_the_cell's_charge": {"0": {"guest": 1.7, "atom_that_it_replaces": 0.84, "nearest_neighbours": [{"element": "As", "count": 4, "mean_charge": -1.37, "in_the_perfect_crystal": -1.15}]}}}, "second_code": {"method": "Our DFT code repeated the stable states in r²SCAN+rVV10 as single points on VASP's structures and spins, with its own PAW files and its own energies of the elements. It then searched each for a lower electronic state, with the spin free and the atoms held. The structures, the band edges, any change in a larger supercell and any hydrogen-like estimate are taken from the first calculation, so those aren't checked.", "formation_energy_from_the_elements_in_mid_gap": {"VASP_eV": -1.11, "dft_eV": -1.09, "difference_as_percent": 1.9}, "search_by_charge": {"0": "It found no state more than 0.05 eV lower."}}}, "HSE06": {"method": {"name": "HSE06 supercell at one k-point, with the atoms relaxed from where r²SCAN+rVV10 left them after a search in PBEsol, and corrected for its size, with r²SCAN+rVV10's changes of energy in a larger supercell of 96 atoms at four k-points, with the 4f electrons of Gd held in the core, as many as Gd³⁺ has", "program": "Our DFT code, after the semilocal runs in VASP 6.6.1, with our own scripts for the search, the relaxations and the size correction", "known_error": "As it's run here, against 18 measured levels of s and p elements on a site (13 in Si or Ge), this method was 0.08 eV off on average, or 9% of the gap (36% at worst), and mostly too high, where guessing mid-gap is 32% off. That passed our mark. The tests of the method as it's run here weren't blind: the calculation, and our rules for which values count, were refined after results on those cases had been seen, though nothing was fitted to them. Any level at which the 4f shell of Gd gains or loses an electron is missing, and so is any charge that needs one."}, "values": {"host_band_gap_eV": 1.04, "stable_charges": [0], "transition_levels": []}}, "DD-RSH-CAM": {"method": {"name": "DD-RSH-CAM supercell at one k-point, with the atoms relaxed from where r²SCAN+rVV10 left them after a search in PBEsol, and corrected for its size, with r²SCAN+rVV10's changes of energy in a larger supercell of 96 atoms at four k-points, with the 4f electrons of Gd held in the core, as many as Gd³⁺ has", "program": "Our DFT code, after the semilocal runs in VASP 6.6.1, with our own scripts for the search, the relaxations and the size correction", "known_error": "As it's run here, against 16 measured levels of s and p elements on a site (13 in Si or Ge), this method was 0.10 eV off on average, or 10% of the gap (42% at worst), and mostly too high, where guessing mid-gap is 31% off. That passed our mark. It gave no value for 2 more. The tests of the method as it's run here weren't blind: the calculation, and our rules for which values count, were refined after results on those cases had been seen, though nothing was fitted to them. Any level at which the 4f shell of Gd gains or loses an electron is missing, and so is any charge that needs one."}, "values": {"host_band_gap_eV": 1.15, "stable_charges": [0], "transition_levels": []}}}, "agreement": "The functionals r²SCAN+rVV10, HSE06 and DD-RSH-CAM agree that this defect stays neutral, with no donor or acceptor level. These results aren't independent: the hybrids start from r²SCAN+rVV10's structures and spins, or from each other's, and try no other charge, and r²SCAN+rVV10 takes HSE06's band edges.", "formation_energy_from_the_elements_in_mid_gap": {"about": "The guest comes from its element at 0 K, and any atom that it replaces returns to its own, so no compound limits their chemical potentials. The Fermi level is in the middle of HSE06's gap, and each method has its own lowest charge there. The elements have r²SCAN's structures and magnetic orders in each method, but for weak moments and moves worth under 0.05 eV, and any change that r²SCAN found in a larger supercell is added in each. Unless it's noted otherwise, the r²SCAN and rev-vdW-DF2 values are VASP's, shifted by our DFT code's difference from it on single points in r²SCAN. The HSE06 value comes from the same code and supercells as its levels, with no dispersion forces. The rev-vdW-DF2 value comes from single points in VASP on r²SCAN's structures and spins, at each charge within 0.5 eV of the lowest in r²SCAN. HSE06's and rev-vdW-DF2's formation energies haven't been checked against measurements. The 4f electrons of Gd are held in the core, in the metal too, which may move all these values alike by some tenths of an eV.", "r²SCAN+rVV10": {"program": "VASP, shifted towards our DFT code", "charge": 0, "energy_eV": -1.09}, "HSE06": {"program": "our DFT code", "charge": 0, "energy_eV": -1.07, "by_charge_with_fermi_level_at_valence_band_top_eV": {"0": -1.07}}, "rev-vdW-DF2": {"program": "VASP, shifted towards our DFT code", "charge": 0, "energy_eV": -0.83}, "agreement": {"on_the_sign": "they agree", "spread_eV": 0.26, "spread_as_percent_of_the_mean_size": 26}}, "explaining_quantities": {"about": "These are for the first supercell, and the charges that came out stable, except those whose energy is only an estimate. Each functional relaxes from the last one's structure, and stops once it's predicted to gain under 8 meV more (16 in r²SCAN, after its first step), so distances may be a few hundredths of an Å off its own minimum, or still the last one's. One k-point can split bonds that should be equal, by as much as 6% for a soft centre in a narrow gap, and so a splitting of that size doesn't show a real distortion. A guest's move off its site may be false too. Orbitals are Kohn–Sham ones at the supercell's one k-point, which misses the band edges, and count from that functional's own valence-band top with no correction for the cell's charge, so they aren't transition levels. The nearest atoms needn't all be bonded.", "host_band_edges_on_r²SCAN+rVV10's_structure_with_the_mean_potentials_aligned": {"r²SCAN+rVV10": {"valence_band_top_eV": 0.0, "conduction_band_bottom_eV": 0.74}, "HSE06": {"valence_band_top_eV": -0.17, "conduction_band_bottom_eV": 0.87}}, "host_static_permittivity_in_r²SCAN_principal_values": [13.6, 13.6, 13.6], "r²SCAN+rVV10": {"moments_and_shares": "within VASP's atomic spheres", "nearest_atoms_of_the_replaced_atom_Å": {"As": [2.62, 2.62, 2.62, 2.63]}, "by_charge": {"0": {"nearest_atoms_Å": {"As": [2.77, 2.77, 2.77, 2.77]}, "guest_off_its_site_Å": 0.03, "largest_move_of_a_host_atom_Å": 0.17, "the_cell's_moment_μB": 0, "highest_filled_orbital": {"eV": -0.45, "percent_on_the_guest": 8}, "lowest_empty_orbital": {"eV": 2.03, "percent_on_the_guest": 19}}}}, "HSE06": {"moments_and_shares": "Hirshfeld's and Voronoi's, in our DFT code", "nearest_atoms_of_the_replaced_atom_Å": {"As": [2.62, 2.62, 2.62, 2.63]}, "by_charge": {"0": {"no_atom_moved_in_this_functional": true, "nearest_atoms_Å": {"As": [2.77, 2.77, 2.77, 2.77]}, "guest_off_its_site_Å": 0.03, "largest_move_of_a_host_atom_Å": 0.17, "the_cell's_moment_μB": 0, "highest_filled_orbital": {"eV": -0.5, "percent_on_the_guest": 3}, "lowest_empty_orbital": {"eV": 2.38, "percent_on_the_guest": 8}}}}, "DD-RSH-CAM": {"moments_and_shares": "Hirshfeld's and Voronoi's, in our DFT code", "nearest_atoms_of_the_replaced_atom_Å": {"As": [2.62, 2.62, 2.62, 2.63]}, "by_charge": {"0": {"no_atom_moved_in_this_functional": true, "nearest_atoms_Å": {"As": [2.77, 2.77, 2.77, 2.77]}, "guest_off_its_site_Å": 0.03, "largest_move_of_a_host_atom_Å": 0.17, "the_cell's_moment_μB": 0, "highest_filled_orbital": {"eV": -0.49, "percent_on_the_guest": 3}, "lowest_empty_orbital": {"eV": 2.41, "percent_on_the_guest": 9}}}}}, "structure": {"host": {"relaxed_in": "r²SCAN+rVV10", "relaxed_by": "our DFT code", "cell": {"a": 5.973}, "sites": [["In", "3c", 0, 0.5, 0.5], ["Al", "1a", 0, 0, 0], ["As", "4e", 0.2392, 0.2392, 0.2392]], "starting_structure": "an ordered model of a disordered alloy, made by putting other elements into a structure from the Materials Project or the Crystallography Open Database and relaxing it with the learned potential PET-OMat"}, "defect_in_r²SCAN+rVV10": {"supercell_vectors_Å": [[-5.973, -5.973, 5.973], [-5.973, 5.973, 5.973], [-5.973, 0.0, -11.945]], "the_16_nearest_atoms_from_the_guest_by_charge_Å": {"0": [["As", 1.5, 1.64, 1.66], ["As", -1.48, 1.63, -1.69], ["As", -1.47, -1.69, 1.63], ["As", 1.47, -1.68, -1.65], ["In", -2.99, 2.99, -0.03], ["In", -2.99, -0.05, 2.99], ["In", 3.02, 2.99, 0.0], ["In", 3.0, -0.05, -3.01], ["In", 3.01, -0.02, 3.01], ["In", -2.99, -0.03, -3.04], ["In", -2.99, -3.06, -0.01], ["Al", 0.02, 3.01, 3.03], ["In", 3.0, -3.05, -0.02], ["Al", 0.0, 3.02, -3.05], ["Al", -0.01, -3.07, 3.03], ["Al", 0.02, -3.06, -3.05]]}}}, "notes": {"on all the methods": ["Charges from +4 to −2 were calculated, in a supercell of 48 atoms whose images lie 10.3 Å apart. There, at one mean-value k-point, away from Γ, VASP relaxed 49 defect structures with PBEsol, and then, with r²SCAN+rVV10, the best at each charge that the defect held. A relaxation stops, often at its first step in the second functional, once it is predicted to gain under 4 meV more in the first or 8 meV in the second (16 after its first step), and that gain is counted. One that runs out of steps may have up to 50 meV left. The size correction (after Kumagai and Oba) uses a static permittivity of 13.6. Of the structures in PBEsol, 16 began from random distortions, at charges of +1 and 0, and ten of these came to no usable end. Where PBEsol left other forms near the best there, the lowest few were relaxed in r²SCAN+rVV10 too. Last, three in PBEsol began from the best structure of a nearby charge. That stage found no clearly lower state that is counted.", "At a charge of 0, it has 4 As at 2.77 Å, where In had 4 As at 2.63 Å.", "The 4f electrons of Gd are held in the core, so any band edge, level or trapping that they would bring is left out.", "An electron that might trap itself beside it wasn't sought.", "Only the nearest neighbours are listed, so longer bonds may be left out.", "Every value leaves out spin–orbit coupling, which in r²SCAN+rVV10 narrows the host's gap by 0.10 eV (14%).", "The host was relaxed with its symmetry kept. On a coarser k-mesh that both codes took, VASP's gap with the supercell's PAW files differs from our DFT code's in HSE06 by −0.013 eV (−1.3%), and in DD-RSH-CAM by −0.074 eV (−6.4%). The conduction-band bottom is set by our DFT code's gap, so depths below it from VASP's cells would change by as much against VASP's own.", "DD-RSH-CAM's share of exact exchange comes from the electronic permittivity in r²SCAN, and wasn't made self-consistent. Fitted to the screening in the random-phase approximation on r²SCAN's bands, its inverse range is 1.17 Å⁻¹.", "The search can still miss a lower structure. In 91 settled defects of a random sample, twelve further random starting structures at each charge that they held lowered the least energy at some Fermi level by over 0.1 eV in 11, in r²SCAN's first supercell. The median of those falls was 0.4 eV (17% of the gap), and the largest 1.9 eV. Counting unstable charges too, 27 of 424 states fell by over 0.1 eV. This record's values include no such further random structures.", "To scale any error here, 0.1 eV is 9.6% of this crystal's gap in HSE06. The tests and other runs of ours that the methods' notes cite mostly used earlier builds of the programs."], "on r²SCAN+rVV10": ["Aligned by the mean electrostatic potential, HSE06's valence-band top lies 0.17 eV below r²SCAN+rVV10's, and its conduction-band bottom 0.13 eV above r²SCAN+rVV10's, whose gap is 0.74 eV with the supercell's settings. Unless it is said below, a deep level stays put while those edges move, so its depth changes by that edge's shift.", "With r²SCAN+rVV10, VASP also relaxed the states that are stable or nearly so in a larger supercell, of 96 atoms whose images lie 14.6 Å apart, and corrected them likewise. That changed their energies by −0.04 eV at 0. In that cell they and the perfect crystal were last relaxed with four k-points in place of one, which by itself changed their energies by up to 0.05 eV. The results include those changes, while the structures are the first cell's. Any other charge takes the change of the nearest one that was repeated. Counting from the valence-band top, the first cell alone gave no level in the gap.", "The defect is neutral at every Fermi level, with no level in the gap. No positive state was found to be stable in the gap (though the crossing (+1/0) lies only 0.49 eV inside the valence band).", "These energies put the crystal 8 meV per atom above its competing phases of other formulas, which is within the functional's error, so it is taken as level with them, which narrows the chemical potentials' range or fixes them.", "With the Fermi level at the valence-band top, the formation energy is 5.07 eV at a charge of +4, 4.36 eV at +3, 3.71 eV at +2 and 6.07 eV at −2. By these runs those charges are never stable, and in a larger cell the defect may not keep them.", "At a charge of +1, where it isn't stable, the last carriers may be the band's own, which only so small a cell holds near the defect.", "The chemical potentials rest on energies at 0 K in r²SCAN+rVV10, by our DFT code, of the elements, the host and any competing phases, each relaxed within its symmetry and searched for lower magnetic states in small cells. Those phases were picked from lists of known and predicted crystals by earlier calculations and learned potentials' estimates, so one may have been missed. Unmeasured cells that seem to be only the host with a little of the guest weren't counted.", "The formation energy depends only on the difference between the two chemical potentials, and other pairs may give the same.", "In our DFT code's runs too the 4f electrons of Gd were held in the core, which can put a potential that is counted from the metal some tenths of an eV off."], "on HSE06": ["Our DFT code then relaxed the perfect cell and six of the defect's structures in HSE06, on the same lattice but without dispersion forces. The perfect cell's atoms hardly moved. The valence-band top and the gap of 1.04 eV are HSE06's by our DFT code for the crystal's own cell, whose atoms were relaxed likewise, but on a k-mesh and with its symmetry kept. That hardly changed the gap.", "At each structure's end our DFT code searched for a lower electronic state, with the net spin free. The atoms were held in that search, so it can miss a state that is lower only once they have moved. For the states that count it found none more than 0.03 eV lower.", "With r²SCAN+rVV10, VASP also relaxed the states that are stable or nearly so in a larger supercell, of 96 atoms whose images lie 14.6 Å apart, and corrected them likewise. That changed their energies by −0.04 eV at 0. In that cell they and the perfect crystal were last relaxed with four k-points in place of one, which by itself changed their energies by up to 0.05 eV. HSE06 wasn't run in that cell, and its energies at those charges are given the same changes. Any other charge takes the change of the nearest one that was repeated.", "The defect is neutral at every Fermi level, with no level found in the gap. No positive state was found to be stable in the gap (though the crossing (+1/0) lies only 0.43 eV inside the valence band). No negative state was found to be stable in the gap.", "Counting from the valence-band top, the study from r²SCAN+rVV10's energies, in the same gap, has no level in the gap.", "The defect's own relaxation in HSE06 gained 0.06 eV at +4, 0.18 eV at +3, 0.07 eV at +2, 0.00 eV at +1, 0.00 eV at 0 and 0.02 eV at −2."], "on DD-RSH-CAM": ["Our DFT code then relaxed the perfect cell and six of the defect's structures in DD-RSH-CAM, on the same lattice but without dispersion forces. The perfect cell's atoms hardly moved. The valence-band top and the gap of 1.15 eV are DD-RSH-CAM's by our DFT code for the crystal's own cell, whose atoms were relaxed likewise, but on a k-mesh and with its symmetry kept. That hardly changed the gap. DD-RSH-CAM's share of exact exchange falls from 100% at short range to 9% at long range, which is the inverse of the crystal's electronic permittivity, and is half way between at 0.4 Å.", "At each structure's end our DFT code searched for a lower electronic state, with the net spin free. The atoms were held in that search, so it can miss a state that is lower only once they have moved. For the states that count it found none more than 0.03 eV lower.", "With r²SCAN+rVV10, VASP also relaxed the states that are stable or nearly so in a larger supercell, of 96 atoms whose images lie 14.6 Å apart, and corrected them likewise. That changed their energies by −0.04 eV at 0. In that cell they and the perfect crystal were last relaxed with four k-points in place of one, which by itself changed their energies by up to 0.05 eV. DD-RSH-CAM wasn't run in that cell, and its energies at those charges are given the same changes. Any other charge takes the change of the nearest one that was repeated.", "The defect is neutral at every Fermi level, with no level found in the gap. No positive state was found to be stable in the gap (though the crossing (+1/0) lies only 0.35 eV inside the valence band). No negative state was found to be stable in the gap.", "Counting from the valence-band top, the study from r²SCAN+rVV10's energies, in HSE06's gap of 1.0 eV, has no level in the gap.", "The defect's own relaxation in DD-RSH-CAM gained 0.02 eV at +4, 0.02 eV at +3, 0.02 eV at +2, 0.00 eV at +1, 0.00 eV at 0 and 0.01 eV at −2."]}, "run_times": ["HSE06 single point, with a search for lower states, in our DFT code (48 atoms): 328 s on 8 vCPUs (Intel Xeon).", "HSE06 relaxation, with a search for lower states, in our DFT code, 8 runs (48 atoms): 330 to 1,433 s each on 8 vCPUs (AMD EPYC, Intel Xeon).", "HSE06 band edges of the host in our DFT code, 2 runs (8 atoms): 13 s each on 16 vCPUs (AMD EPYC).", "HSE06 relaxation of the host's own cell in our DFT code (8 atoms): 22 s on 8 vCPUs (Intel Xeon).", "DD-RSH-CAM single point, with a search for lower states, in our DFT code (48 atoms): 418 s on 8 vCPUs (Intel Xeon).", "DD-RSH-CAM relaxation, with a search for lower states, in our DFT code, 7 runs (48 atoms): 417 to 1,676 s each on 8 vCPUs (AMD EPYC, Intel Xeon).", "DD-RSH-CAM band edges of the host in our DFT code, 2 runs (8 atoms): 14 to 25 s each on 16 vCPUs (AMD EPYC, Intel Xeon).", "DD-RSH-CAM relaxation of the host's own cell in our DFT code (8 atoms): 57 s on 8 vCPUs (Intel Xeon).", "HSE06 single point of a reference in our DFT code, 2 runs (1 to 2 atoms): 19 to 26 s each on 8 vCPUs (AMD EPYC).", "r²SCAN+rVV10 single point, with a search for lower states, in our DFT code, 2 runs (48 atoms): 43 to 138 s each on 8 vCPUs (AMD EPYC, Intel Xeon).", "r²SCAN+rVV10 single point of a reference in our DFT code, 2 runs (1 to 2 atoms): 5 to 6 s each on 8 vCPUs (AMD EPYC)."]}